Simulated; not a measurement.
{"formula": "CaB4S7", "space_group": "Pmn2_1", "property": "point defect", "of": {"defect": "Si on B's site", "site": ["B", "4b", 0.1228, 0.6694, 0.3721]}, "method": {"name": "HSE06 supercell at one k-point, with the atoms held where r²SCAN left them after a search in PBEsol, and corrected for its size", "program": "VASP 6.6.1, with our DFT code for the band gap and the permittivities, and pydefect 0.10.1 for the correction"}, "notes": ["Only the nearest neighbours are listed, so longer bonds may be left out.", "The remaining notes are on the crystal's structure and ground state.", "The gap in r²SCAN is typically 20 to 30% too narrow, by our tests."], "caution": "Some of these results are doubtful; see the notes after them.", "structure": {"cell": {"a": 13.165, "b": 5.469, "c": 5.27}, "sites": [["Ca", "2a", 0, 0.1569, 0], ["B", "4b", 0.1228, 0.6694, 0.3721], ["B", "4b", 0.2475, 0.1744, 0.389], ["S", "2a", 0, 0.8238, 0.4878], ["S", "4b", 0.1232, 0.3328, 0.4668], ["S", "4b", 0.1255, 0.7124, 1.0106], ["S", "4b", 0.2402, 0.8385, 0.5111]], "relaxed_in": "r²SCAN", "starting_structure": "a calculated one from the Alexandria database"}, "values": {"host_band_gap_eV": 3.77, "stable_charges": [1, -1], "transition_levels": [{"charges": "+1/-1", "above_valence_band_eV": 2.68, "below_conduction_band_eV": 1.1}]}, "ground_state": {"method": "r²SCAN", "program": "our DFT code", "energy_above_hull_meV_per_atom": 43, "magnetic_order": "none"}, "notes_on_the_results": {"notes": ["Charges from +1 to −1 were calculated, in a supercell of 96 atoms whose images lie 10.9 Å apart. There, at one mean-value k-point, away from Γ, VASP relaxed 13 defect structures with PBEsol, and then, with r²SCAN, the best at each charge that the defect held. A relaxation stops, often at its first step in the second functional, once it is predicted to gain under 4 meV more in the first or 8 meV in the second, and that gain is counted. One that runs out of steps may have up to 50 meV left. The size correction (after Kumagai and Oba) uses a static permittivity of 11.1 to 17.9 by axis. Of two sites it is on the one that is lowest at a charge of +1, by 0.10 eV in PBEsol. Its other charges were started only there, and on another site its levels may differ.", "VASP then ran HSE06 on four of the defect's structures and on the perfect cell, with the atoms held. Those are the states that were stable in r²SCAN or might become so, and the hybrid hasn't tested any other charge. The valence-band top is the perfect cell's highest level, moved by r²SCAN's step from its k-point to the true top, and the gap of 3.8 eV is HSE06's by our DFT code.", "As the Fermi level rises through the gap, the defect's charge goes from +1 to −1. (+1/−1) lies 2.68 eV above the valence-band top and 1.10 eV below the conduction-band bottom. It takes more than one electron at once (negative U), and there the charge 0 lies 0.44 eV higher.", "Counting from the valence-band top, the study from r²SCAN's energies, in the same gap, has (+1/−1) at 2.72 eV.", "At a charge of +1, it has 4 S at 2.07 to 2.14 Å, where B had 4 S at 1.91 to 1.94 Å. At a charge of −1, it has 3 S at 2.12 to 2.21 Å, where B had 4 S at 1.91 to 1.94 Å (of which 1 S is now 3.53 Å away), and lies 1.4 Å off the site.", "HSE06 often makes so wide a gap too narrow, by a few tenths of an eV or, in the widest, by over 2 eV, so levels may lie further from one edge or both than is given, and one just inside the true gap may be missed."], "on_the_method": {"known_error": "Twenty donors' levels were 0.13 eV from measured ones on average, but the eight deeper than 0.1 eV were 0.3 off and the worst 1.2."}}, "run_times": {"this_property": ["Our DFT code, r²SCAN single point (24 atoms, 36 k-points): 22 s on 4 vCPUs (Intel Xeon).", "Our DFT code, HSE06 single point with band energies (24 atoms, 18 k-points, bands at 6 k-points): 99 s on 16 vCPUs (AMD EPYC).", "Our DFT code, r²SCAN single point with band energies (24 atoms, 64 k-points, bands at 4 k-points): 52 s on 4 vCPUs (Intel Xeon).", "Our DFT code, r²SCAN DFPT Γ-point phonons, permittivity and Born charges with their ground state (24 atoms, 36 k-points, further k-points of its own for the field's response): 71 s on 16 vCPUs (AMD EPYC).", "Our DFT code, r²SCAN DFPT Γ-point phonons with their ground state (24 atoms, 100 k-points): 90 s on 16 vCPUs (AMD EPYC).", "pydefect, finite-size charge corrections, 22 runs: 2 to 5 s each on 4 vCPUs (AMD EPYC), summing to 72 s.", "Its runs, timed or not, include those on the perfect crystal, and the semilocal search for the defect's structures."]}}